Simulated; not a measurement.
{"series": "Loss of OEt from M(OEt)3 as a radical, in the gas", "what_changes": "the central atom, M", "about": "These values are gathered from the members' own records, and the series may have further members that aren't given here. A pair of members is compared in the methods that have both. The methods disagree on it if two put it in opposite orders, each by more than any stated margin, and it's otherwise too close to tell if one is within that margin. Signs are counted likewise. A percentage is null where the mean size is within the margin. Agreement between methods doesn't show that they're right.", "quantities": [{"quantity": "the reaction's enthalpy at 298 K, in kJ/mol", "methods_and_checks": [{"for": ["Sc(OEt)3", "Y(OEt)3", "La(OEt)3", "Lu(OEt)3"], "about": "Single points, in Gaussian bases, on PBE0-D3(BJ) structures, with shared vibrational and spin–orbit terms. CCSD(T) is in a triple-zeta basis, with MP2's correction to quadruple zeta. A member may never have been made. The check that follows covers only the members that are marked as within it. On 30 measured transition metals' bond enthalpies (nearly all to F, Cl or methyl, and none of them to Zr or Hf), ωB97M-V is off by a mean of 18 kJ/mol (4.8%), and passes the marks that were set beforehand."}, {"for": ["B(OEt)3", "Al(OEt)3", "Ga(OEt)3", "In(OEt)3", "P(OEt)3", "As(OEt)3", "Sb(OEt)3", "Bi(OEt)3"], "about": "Single points, in Gaussian bases, on PBE0-D3(BJ) structures, with shared vibrational and spin–orbit terms. CCSD(T) is in a triple-zeta basis, with MP2's correction to quadruple zeta. A member may never have been made. The check that follows covers only the members that are marked as within it. On 36 measured main-group bond enthalpies (nearly all to H, halogens or alkyls, and none of them to Ga or In), ωB97M-V is off by a mean of 10 kJ/mol (3.1%), and passes the marks that were set beforehand."}], "members": [{"member": "Sc(OEt)3", "ωB97M-V": 467.4, "PBE0-D3(BJ)": 448.0, "r²SCAN-D4": 448.5, "ωB97M(2)": 467.4, "CCSD(T)": 487.3}, {"member": "Y(OEt)3", "ωB97M-V": 458.9, "PBE0-D3(BJ)": 430.7, "r²SCAN-D4": 430.2, "ωB97M(2)": 451.2, "CCSD(T)": 463.9}, {"member": "La(OEt)3", "ωB97M-V": 448.3, "PBE0-D3(BJ)": 423.4, "r²SCAN-D4": 422.1, "ωB97M(2)": 440.4, "CCSD(T)": 446.8}, {"member": "Lu(OEt)3", "ωB97M-V": 443.3, "PBE0-D3(BJ)": 417.0, "r²SCAN-D4": 419.5, "ωB97M(2)": 432.6, "CCSD(T)": 447.8}, {"member": "B(OEt)3", "ωB97M-V": 566.2, "PBE0-D3(BJ)": 535.7, "r²SCAN-D4": 525.5, "ωB97M(2)": 565.3, "CCSD(T)": 568.9}, {"member": "Al(OEt)3", "ωB97M-V": 481.3, "PBE0-D3(BJ)": 447.0, "r²SCAN-D4": 445.7, "ωB97M(2)": 474.8, "CCSD(T)": 484.2}, {"member": "Ga(OEt)3", "ωB97M-V": 361.4, "PBE0-D3(BJ)": 342.5, "r²SCAN-D4": 336.3, "ωB97M(2)": 373.4, "CCSD(T)": 383.5}, {"member": "In(OEt)3", "ωB97M-V": 286.6, "PBE0-D3(BJ)": 262.9, "r²SCAN-D4": 256.5, "ωB97M(2)": 296.2, "CCSD(T)": 300.5}, {"member": "P(OEt)3", "ωB97M-V": 385.9, "PBE0-D3(BJ)": 362.1, "r²SCAN-D4": 356.1, "ωB97M(2)": 391.1, "CCSD(T)": 392.9}, {"member": "As(OEt)3", "ωB97M-V": 319.0, "PBE0-D3(BJ)": 304.8, "r²SCAN-D4": 302.7, "ωB97M(2)": 331.7, "CCSD(T)": 330.7}, {"member": "Sb(OEt)3", "ωB97M-V": 316.0, "PBE0-D3(BJ)": 300.1, "r²SCAN-D4": 299.4, "ωB97M(2)": 327.4, "CCSD(T)": 328.0}, {"member": "Bi(OEt)3", "ωB97M-V": 266.0, "PBE0-D3(BJ)": 254.6, "r²SCAN-D4": 254.5, "ωB97M(2)": 278.6, "CCSD(T)": 280.7}], "agreement": {"margin": 4.0, "all methods": {"on_each_member's_sign": {"agree": 12, "disagree": 0}, "on_each_pair's_order": {"agree": 62, "disagree": 0, "too_close_to_tell": 4}}, "PBE0-D3(BJ) against ωB97M-V": {"on_each_member's_sign": {"agree": 12, "disagree": 0}, "on_each_pair's_order": {"agree": 64, "disagree": 0, "too_close_to_tell": 2}, "mean_difference": -22.6, "mean_absolute_difference_as_percent_of_the_mean_size": 5.7, "mean_absolute_difference_in_changes_between_members_as_percent_of_their_mean_size": 7.5}, "r²SCAN-D4 against ωB97M-V": {"on_each_member's_sign": {"agree": 12, "disagree": 0}, "on_each_pair's_order": {"agree": 62, "disagree": 0, "too_close_to_tell": 4}, "mean_difference": -25.3, "mean_absolute_difference_as_percent_of_the_mean_size": 6.3, "mean_absolute_difference_in_changes_between_members_as_percent_of_their_mean_size": 9.2}, "ωB97M(2) against ωB97M-V": {"on_each_member's_sign": {"agree": 12, "disagree": 0}, "on_each_pair's_order": {"agree": 65, "disagree": 0, "too_close_to_tell": 1}, "mean_difference": 2.48, "mean_absolute_difference_as_percent_of_the_mean_size": 2.0, "mean_absolute_difference_in_changes_between_members_as_percent_of_their_mean_size": 9.9}, "CCSD(T) against ωB97M-V": {"on_each_member's_sign": {"agree": 12, "disagree": 0}, "on_each_pair's_order": {"agree": 63, "disagree": 0, "too_close_to_tell": 3}, "mean_difference": 9.57, "mean_absolute_difference_as_percent_of_the_mean_size": 2.5, "mean_absolute_difference_in_changes_between_members_as_percent_of_their_mean_size": 8.0}}}, {"quantity": "the length of the bond that breaks, in Å", "methods_and_checks": ["Relaxed in PBE0-D3(BJ), in the DFT code. On 33 measured gas-phase bond lengths, PBE0-D3(BJ) is off by a mean of 0.009 Å (0.5%), and passes the marks that were set beforehand."], "members": [{"member": "Sc(OEt)3", "PBE0-D3(BJ)": 1.873}, {"member": "Y(OEt)3", "PBE0-D3(BJ)": 2.026}, {"member": "La(OEt)3", "PBE0-D3(BJ)": 2.146}, {"member": "Lu(OEt)3", "PBE0-D3(BJ)": 1.991}, {"member": "B(OEt)3", "PBE0-D3(BJ)": 1.364}, {"member": "Al(OEt)3", "PBE0-D3(BJ)": 1.682}, {"member": "Ga(OEt)3", "PBE0-D3(BJ)": 1.766}, {"member": "In(OEt)3", "PBE0-D3(BJ)": 1.979}, {"member": "P(OEt)3", "PBE0-D3(BJ)": 1.642}, {"member": "As(OEt)3", "PBE0-D3(BJ)": 1.79}, {"member": "Sb(OEt)3", "PBE0-D3(BJ)": 1.96}, {"member": "Bi(OEt)3", "PBE0-D3(BJ)": 2.058}]}]}